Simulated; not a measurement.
{"formula": "V2Pd5Pt", "space_group": "Pbam", "property": "relaxed structure and formation energy", "method": {"name": "r²SCAN", "program": "dft", "known_error": "On magnetic metals in our tests, it missed measured formation enthalpies by 0.08 eV per atom and volumes by 2% on average. Its competing phases and elements may have used any of our builds. Put on one zero, their energies agreed within 0.13 meV per atom in nine of ten, but about one magnetic run in fifty ended in another state."}, "notes": ["A learned potential took the relaxation's first steps, and DFT finished it. No distortion of lower symmetry was looked for, except any that an order of spins or orbitals brings, so the crystal may be unstable against one.", "The values with spin–orbit coupling rest on a further run, with no atom moved and the spins started along c. All the others leave it out.", "The hull is built from a list of measured and predicted phases of these elements, in the same method. Most of those were relaxed by a learned potential and then loosely by DFT, which in a few left the potential's cell as it was.", "In our tests the cohesive energies of 22 transition metals missed by 0.4 eV per atom on average, and a compound carries its elements' errors in proportion.", "The states at the Fermi level are averaged over about 0.1 eV.", "A label such as Pd1 counts that element's sites, in the structure's order.", "The formation energy is relative to bcc V, fcc Pd (ferromagnetic in r²SCAN, unlike the real metal; the moments lower that metal by about 10 meV per Pd atom) and fcc Pt.", "Our list of phases has no other structure of this formula, so none was compared.", "r²SCAN can give a metal moments that are too large, or that the real one lacks, and can choose the wrong order."], "structure": {"cell": {"a": 5.485, "b": 10.965, "c": 3.895}, "sites": [["V", "4g", 0.2354, 0.3777, 0], ["Pd", "2b", 0, 0, 0.5], ["Pd", "4g", 0.2398, 0.1268, 0], ["Pd", "4h", 0.0063, 0.7494, 0.5], ["Pt", "2d", 0, 0.5, 0.5]], "relaxed_in": "r²SCAN", "before_relaxation": {"source": "a calculated one from the Alexandria database", "space_group": "Pbam", "cell": {"a": 5.527, "b": 11.052, "c": 3.898}, "sites": [["V", "4g", 0.2414, 0.377, 0], ["Pd", "2b", 0, 0, 0.5], ["Pd", "4g", 0.2453, 0.126, 0], ["Pd", "4h", 0.0037, 0.7494, 0.5], ["Pt", "2d", 0, 0.5, 0.5]]}}, "values": {"formation_energy_eV_per_atom": -0.327, "energy_above_hull_meV_per_atom": 13, "cohesive_energy_eV_per_atom": 4.77, "band_gap_eV": 0.0, "states_at_fermi_level_per_eV_per_atom": 0.74, "unenhanced_sommerfeld_coefficient_mJ_per_K2_per_mol_of_atoms": 1.74, "density_g_per_cm3": 11.75, "volume_Å3_per_atom": 14.64, "magnetic_order": "antiferromagnetic", "kind_of_order_is_decided_in_this_method": true, "net_moment_μB_per_formula_unit": 0.0, "formation_energy_with_spin_orbit_eV_per_atom": -0.324, "band_gap_with_spin_orbit_eV": 0.0, "states_at_fermi_level_with_spin_orbit_per_eV_per_atom": 0.72, "dimensions_of_bonding": 3, "is_polar": false, "nearest_neighbours_Å": {"V–Pt": 2.69, "V–Pd": 2.72, "Pd–Pd": 2.73}, "neighbours": {"V": "2 Pt at 2.69 Å and 10 Pd at 2.72 to 2.79 Å [cuboctahedron]", "Pd1": "6 Pd (4 at 2.73 and 2 at 2.75 Å), 2 Pt at 2.74 Å and 4 V at 2.77 Å [cuboctahedron]", "Pd2": "4 V at 2.72 to 2.77 Å, 6 Pd (4 at 2.73 and 2 at 2.75 Å) and 2 Pt at 2.79 Å [cuboctahedron]", "Pd3": "7 Pd (2 at 2.73, 2 at 2.74 and 3 at 2.75 Å), 1 Pt at 2.73 Å and 4 V (2 at 2.74 and 2 at 2.79 Å) [cuboctahedron]", "Pt": "4 V at 2.69 Å and 8 Pd (2 at 2.73, 2 at 2.74 and 4 at 2.79 Å) [cuboctahedron]"}, "shortest_distances_of_other_pairs_Å": {"V–V": 3.72, "Pt–Pt": 3.9}, "lowest_mixture_of_other_formulas": [{"formula": "VPd5", "space_group": "Cmmm", "share_of_atoms": 0.375, "formation_energy_eV_per_atom": -0.224, "structure_is_from": "Alexandria"}, {"formula": "VPdPt", "space_group": "Cmcm", "share_of_atoms": 0.375, "formation_energy_eV_per_atom": -0.498, "structure_is_from": "our own calculations"}, {"formula": "VPd3", "space_group": "I4/mmm", "share_of_atoms": 0.25, "formation_energy_eV_per_atom": -0.278, "structure_is_from": "the Materials Project"}], "energy_above_that_mixture_meV_per_atom": 13}, "run_times": {"relaxation_and_ground_state": ["The learned potential PET-OMat, first guess at the structure, which DFT may not use (16 atoms): 17 s on 4 vCPUs (Intel Xeon).", "r²SCAN single point, 2 runs (16 atoms): 30 s (180 k-points, light settings) and 34 s (48 k-points, spin-polarised) on 4 vCPUs (Intel Xeon).", "r²SCAN single point, 17 runs (spin-polarised): from 17 s to 2.2 min (both of those: 16 atoms, 180 k-points, light settings) on 16 vCPUs, summing to 17 min.", "r²SCAN relaxation, 5 runs (spin-polarised): from 31 s (16 atoms, 180 k-points, 4 steps) to 89 s (32 atoms, 210 k-points, 4 steps) on 16 vCPUs, summing to 5.2 min.", "r²SCAN single point with band energies (32 atoms, 210 k-points, bands at 108 k-points, spin-polarised): 3.7 min on 16 vCPUs (Intel Xeon).", "r²SCAN single point with density of states (32 atoms, 54 k-points, 432-point k-mesh for the density of states, spin-polarised): 1.9 min on 16 vCPUs (Intel Xeon).", "r²SCAN+SOC single point with density of states (32 atoms, 54 k-points, 432-point k-mesh for the density of states): 8.4 min on 16 vCPUs (Intel Xeon).", "Together these used 9.7 vCPU-hours."]}}